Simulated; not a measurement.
{"title": "Selective deposition: binding and first reactions of Hf(NMe₂)₄ [tetrakis(dimethylamido)hafnium] on TiN(111), with a full layer of NH in the places of the next N", "notation": "A star marks what is bound to the surface. NMe₂ is dimethylamido.", "series": [{"series": "Selective deposition: Hf(NMe₂)₄ [tetrakis(dimethylamido)hafnium] on each surface", "what_changes": "the surface"}, {"series": "Selective deposition: each precursor on TiN(111), with a full layer of NH in the places of the next N", "what_changes": "the precursor"}], "method": {"slab": "The slab was cut from the bulk crystal, with 7 atomic layers, of which 4 are Ti. The lowest 3 are held at the bulk's places. A held layer of O covers its back. For this record DFT relaxed all but the 48 held atoms of the slab's 120 (Ti₄₈N₄₈H₁₂O₁₂), in a periodic cell of 10.35 by 10.35 Å at 120° (0.93 nm²) that is 32.5 Å high.", "dft": "Plane-wave PAW DFT, with a cutoff of 540 eV (around which the plane waves fade out), a 3×3 mesh of k-points shifted from Γ by 0.5 and 0.5 of a step, Gaussian smearing of 0.2 eV and a dipole correction. Each gas is one molecule in a box, at the same cutoff. Structures were converged on r²SCAN+rVV10's own forces, to 0.03 eV/Å unless a doubt says otherwise, by our optimiser, in which a learned potential only chooses the next point. Each energy is then a single point with a search for lower electronic states, magnetic ones included. The values in optB88-vdW, rev-vdW-DF2 and RPBE are such single points on r²SCAN+rVV10's structures, and not those methods' own minima or saddles. RPBE has no dispersion term, so can put a state that dispersion binds, as it does a large adsorbed molecule, far too high.", "search_for_poses": "Poses of the whole molecule were proposed by the learned potential PET-MAD-S 1.6.0 and another learned potential, from 240 starts and by brief heating. DFT relaxed 6 of the lowest. The bound state is the lowest that stayed whole, of those and of the reactions' own starts, and a lower one may exist.", "search_for_reactions": "The sorts of reaction were chosen by rule, from the molecule's groups and the face's sites. Each was searched with the potential PET-MAD (PET-MAD-S 1.6, learned from r²SCAN without spin), with D3(BJ) added, from many docked starts at a few sites of each kind and from the lowest poses, by climbing from half-made bonds and by driving them. DFT followed the likeliest paths of the likeliest sorts, going by their tops and by how firmly their products are held. A product is its own path's, and a lower one may lie at another site. A saddle has a negative curvature in DFT, and was followed down on both sides. No barrier was searched for between the gas, the bound state and a path's own start. A lower path, or another reaction altogether, may exist.", "warnings": "The optimiser's points go through the program's interface for dynamics, which can warn of a trajectory's energy whenever the search jumps to an unrelated structure. A real change of electronic state at a given structure shows against its single point, and is then listed as a doubt.", "states": "All of these are r²SCAN+rVV10's, unless a key names another method. An atom's number is its place in the cell, and a bonded neighbour is any atom within about 1.3 times the sum of the covalent radii, which at a saddle can be a mere contact. Energies count from the surface before the step, with any arriving gas far away. An imaginary wavenumber is from DFT's curvature along a direction that the optimiser's model gave, so its size is a lower limit. Where a molecule has no bound empty level, its LUMO is a state of its box. The dipole is the whole cell's, and is positive where its positive end is on top. Lists of vibrations hold the other atoms still, and so can give a smaller imaginary one. Positions are those of the molecule and the atoms that hold it, with the vacuum along +z."}, "known_errors": ["This method's transition states missed our check against measurements: r²SCAN+rVV10 put 18 of 19, mostly of small molecules on silicon and metals, lower against the gas than experiments do, and was off by 0.38 eV on average (76% of their mean size, or 3.7 decades in a rate at 250 °C), and rev-vdW-DF2 by 0.30 eV (59%). A second check judged r²SCAN+rVV10's mean errors by pass marks that we fixed beforehand. Its measurements are mostly of small molecules, and its desorptions mostly of weakly bound ones, near 200 K. The 55 free-energy barriers to desorption from metals were 22% off, mostly too high, which passes, but is no better than guessing one value for all (rev-vdW-DF2 was 30% off, mostly too low, and misses). Without Au and Ag r²SCAN+rVV10's error is 32%, which would miss. The 31 on bare oxides and graphite were 18% off, which passes (rev-vdW-DF2 was 29% off, and misses). The 20 prefactors of desorption were 1.5 decades off, mostly too high, which only just passes, but is no better than guessing one value for all. The 16 free-energy barriers to a first reaction on metals were 26% off, mostly too low, which misses (rev-vdW-DF2 was 26% off, mostly too low, and misses). The 14 free-energy barriers to a layer's decomposition on metals were 51% off, mostly too high, which misses, and is no better than guessing one value for all (rev-vdW-DF2 was 50% off, and misses). The worst was four times too high, in a perfect layer that left its fragments no free site, and 3 more layers gave no value. The 10 chances that a precursor reacts at a collision were 4.2 decades off, too high in 8, which misses, and is no better than guessing one value for all (rev-vdW-DF2 was 4.0 decades off, too high in 8, and misses). About half of those references are our estimates from the dose that saturates a face, whereas the calculation is for its best site. The 12 chances that H₂ or CH₄ reacts at a collision with a metal were 1.6 decades off, too high in 12, which passes (rev-vdW-DF2 was 1.0 decades off, too high in 10, and passes). The 43 full layers' densities were 27% off, which misses. On metals the outcome was right for 42 of 43 molecules that react on heating, and 18 of 27 that leave whole, which misses. Another 5 of its slowest cases hadn't ended. No rate was checked for a precursor of Mo, Ru or Hf, on a native oxide, or for any precursor on a layer.", "In r²SCAN+rVV10, 39 bound states moved by 0.02 eV on average (1% of the binding), and by 0.2 eV at most. The tops of 34 fastest reactions moved by 0.11 eV (11% of the barrier): four were lower by 0.1 to 0.5 eV, and three were higher, the worst by 0.8 and 1.2 eV. Once a slower reaction's top fell by 0.5 eV, which made it the fastest. Both searches share their potentials and their rules for sites, so they can miss the same path.", "Outside the rates, energies are electronic ones, extrapolated to no smearing, with no zero-point, thermal or entropy terms and no spin–orbit coupling. They hold for this slab and coverage, and the slab's size wasn't varied for this case.", "The face is one ideal slab, without steps, defects or impurities other than any that its description names, and it carries one such molecule in each cell.", "These are calculated steps on ideal slabs, and no forecast of whether or where a film grows, even where the methods agree. A rule that we built on such steps called 22 of 50 published cases of selective deposition rightly (44%), where always saying “no selectivity” gets 25."], "doubts": ["The full, ordered layer is an idealised ending."], "binding": {"value": {"quantity": "adsorption energy, which is negative where it binds. With its sign turned it's the barrier to desorption, if none lies in the way of adsorption", "eV": {"r²SCAN+rVV10": -0.94, "optB88-vdW": -1.11, "rev-vdW-DF2": -0.78, "RPBE": 0.82}, "agreement": "The slab's 3 methods with dispersion agree on the sign, and span 0.33 eV, or 35% of r²SCAN+rVV10's value. RPBE, without dispersion, has the opposite sign to r²SCAN+rVV10."}, "relaxed_poses_above_the_lowest_in_r²SCAN+rVV10_eV": "0.00, 0.00, 0.01, 0.01, 0.04, 0.06. These are the relaxations' own energies, before any search for a lower magnetic state.", "held_by": "no bond or hydrogen bond, going by distances", "shortest_distances_Å": {"its N to the face's H": 2.44}, "states": {"the surface alone": {"bonded_neighbours_Å": {"H92": "N91 1.01", "H98": "N97 1.01"}, "bader_charges_e": {"H92": 0.35, "H98": 0.35}, "work_function_eV": 2.49, "dipole_e_Å": 1.76}, "the free molecule": {"bonded_neighbours_Å": {"Hf121": "N123 2.03, N141 2.03, N150 2.04, N132 2.04", "N141": "C140 1.44, C142 1.45, Hf121 2.03", "H144": "C140 1.10"}, "bader_charges_e": {"Hf121": 2.4, "N141": -1.27, "H144": -0.03}, "homo_lumo_gap_eV": {"r²SCAN+rVV10": 4.44}}, "the bound molecule": {"bonded_neighbours_Å": {"H92": "N91 1.02", "H98": "N97 1.01", "Hf121": "N132 2.03, N141 2.03, N123 2.04, N150 2.04", "N141": "C140 1.45, C142 1.45, Hf121 2.03", "H144": "C140 1.10"}, "bader_charges_e": {"H92": 0.38, "H98": 0.35, "Hf121": 2.39, "N141": -1.27, "H144": 0.01, "sum over the atoms from the gas": 0.02}, "work_function_eV": 2.53, "dipole_e_Å": 1.74}}, "vibrations": {"method": "r²SCAN+rVV10, harmonic, with imaginary wavenumbers written as negative", "moving_atoms": "C8H24HfN4", "zero_point_energy_less_the_reactants_eV": 0.04, "wavenumbers_per_cm": [3065, 3065, 3064, 3060, 3052, 3020, 3019, 3018, 2990, 2984, 2977, 2959, 2957, 2956, 2953, 2944, 2929, 2924, 2918, 2916, 2915, 2913, 2910, 2908, 1511, 1510, 1506, 1505, 1492, 1488, 1486, 1485, 1476, 1475, 1474, 1474, 1465, 1460, 1456, 1455, 1454, 1450, 1448, 1448, 1431, 1430, 1427, 1426, 1279, 1276, 1275, 1271, 1173, 1171, 1169, 1164, 1151, 1151, 1149, 1149, 1101, 1099, 1098, 1097, 1082, 1081, 1081, 1078, 987, 965, 955, 954, 537, 535, 531, 525, 338, 335, 328, 307, 297, 294, 290, 285, 278, 264, 259, 237, 226, 220, 213, 191, 179, 164, 151, 130, 126, 114, 111, 99, 96, 94, 87, 73, 52, 45, 40, 28, 23, 21, 18]}, "positions_Å": "N91 -0.01 5.97 15.35; H92 -0.07 5.90 16.37; N97 2.59 7.48 15.35; H98 2.63 7.54 16.36; Hf121 -1.75 5.88 19.34; C122 -1.52 8.82 19.32; N123 -2.38 7.76 18.84; C124 -3.66 8.28 18.40; H125 -1.24 9.51 18.51; H126 -2.01 9.42 20.11; H127 -0.59 8.42 19.74; H128 -4.22 8.75 19.24; H129 -4.28 7.49 17.97; H130 -3.53 9.04 17.62; C131 -2.90 3.04 18.46; N132 -3.07 4.42 18.85; C133 -4.47 4.73 19.11; H134 -3.51 2.80 17.58; H135 -1.86 2.83 18.20; H136 -3.20 2.35 19.27; H137 -4.58 5.76 19.48; H138 -4.90 4.06 19.87; H139 -5.08 4.64 18.20; C140 1.25 6.47 18.41; N141 0.18 5.57 18.77; C142 0.69 4.25 19.11; H143 0.85 7.44 18.09; H144 1.83 6.07 17.57; H145 1.95 6.64 19.25; H146 -0.11 3.61 19.49; H147 1.13 3.75 18.23; H148 1.47 4.30 19.88; C149 -0.45 6.35 22.10; N150 -1.59 5.83 21.38; C151 -2.63 5.40 22.29; H152 0.35 6.64 21.41; H153 -0.70 7.23 22.71; H154 -0.02 5.60 22.78; H155 -3.48 5.00 21.74; H156 -2.27 4.62 22.97; H157 -3.00 6.23 22.91"}, "reactions": [{"sort": "exchange of its NMe₂ with the face's N–H", "equation": "N–H* + Hf(NMe₂)₄ → N–Hf(NMe₂)₃* + HNMe₂", "reacting_bonds": {"where_the_path's_search_began": "at an NH bonded to three Ti, with the proton of a neighbour, an NH bonded to three Ti", "bonds_to_form": ["H104–N132", "Hf121–N97"], "bonds_to_break": ["N103–H104"], "pairs_that_the_search_drew_together": ["H98–N103"], "bonds_free_to_break_or_stay": ["Hf121–N132", "N97–H98"]}, "outcome": "One saddle was found on the path. The product has a lower form, which DFT relaxed from another start, and the way to it wasn't calculated.", "doubts": ["Some of these results are doubtful; see the notes after them."], "values": [{"quantity": "barrier, from the bound molecule to the highest saddle", "eV": {"r²SCAN+rVV10": 0.7, "optB88-vdW": 0.82, "rev-vdW-DF2": 0.8, "RPBE": 1.83}, "agreement": "The slab's 3 methods with dispersion span 0.12 eV, or 17% of r²SCAN+rVV10's value."}, {"quantity": "energy of the highest saddle, from the reactants apart", "eV": {"r²SCAN+rVV10": -0.24, "optB88-vdW": -0.29, "rev-vdW-DF2": 0.02, "RPBE": 2.65}, "agreement": "The slab's 3 methods with dispersion lie on both sides of zero, and span 0.31 eV, or 129% of r²SCAN+rVV10's value. RPBE, without dispersion, has the opposite sign to r²SCAN+rVV10."}, {"quantity": "energy of the path's last minimum, from the reactants apart. It lies near or above the products apart, and no barrier between the two is known", "eV": {"r²SCAN+rVV10": -0.29, "optB88-vdW": -0.35, "rev-vdW-DF2": -0.02, "RPBE": 2.58}, "agreement": "The slab's 3 methods with dispersion agree on the sign, and span 0.33 eV, or 114% of r²SCAN+rVV10's value. RPBE, without dispersion, has the opposite sign to r²SCAN+rVV10."}, {"quantity": "reaction energy with the by-product in the gas, from the reactants apart", "eV": {"r²SCAN+rVV10": -0.92, "optB88-vdW": -0.87, "rev-vdW-DF2": -0.67, "RPBE": 1.15}, "agreement": "The slab's 3 methods with dispersion agree on the sign, and span 0.25 eV, or 27% of r²SCAN+rVV10's value. RPBE, without dispersion, has the opposite sign to r²SCAN+rVV10."}, {"quantity": "the same, with the product in its settled form", "eV": {"r²SCAN+rVV10": -1.5, "optB88-vdW": -1.43, "rev-vdW-DF2": -1.23, "RPBE": 0.61}, "agreement": "The slab's 3 methods with dispersion agree on the sign, and span 0.27 eV, or 18% of r²SCAN+rVV10's value. RPBE, without dispersion, has the opposite sign to r²SCAN+rVV10."}], "states": [{"state": "the path's start", "is": "a minimum", "energy_eV": -0.93, "lengths_Å": {"H104–N132": 3.59, "Hf121–N97": 4.36, "N103–H104": 1.01, "H98–N103": 3.24, "Hf121–N132": 2.03, "N97–H98": 1.02}, "bonded_neighbours_Å": {"N97": "H98 1.02, Ti82 2.02, Ti83 2.03, Ti79 2.03", "H98": "N97 1.02", "N103": "H104 1.01, Ti82 2.03, Ti84 2.03, Ti73 2.03", "H104": "N103 1.01", "Hf121": "N132 2.03, N123 2.03, N141 2.04, N150 2.04", "N132": "C133 1.45, C131 1.45, Hf121 2.03"}, "bader_charges_e": {"N97": -1.46, "H98": 0.38, "N103": -1.45, "H104": 0.35, "Hf121": 2.39, "N132": -1.27, "sum over the atoms from the gas": 0.01}, "work_function_eV": 2.51, "dipole_e_Å": 1.75}, {"state": "the saddle", "is": "a saddle", "energy_eV": -0.24, "lengths_Å": {"H104–N132": 1.27, "Hf121–N97": 2.4, "N103–H104": 1.28, "H98–N103": 3.69, "Hf121–N132": 2.21, "N97–H98": 1.04}, "angles_deg": {"N103–H104–N132": 175, "Hf121–N132–H104": 107, "N132–Hf121–N97": 89, "H98–N97–Hf121": 77}, "imaginary_wavenumber_per_cm": 719, "bonded_neighbours_Å": {"N97": "H98 1.04, Ti82 2.10, Ti79 2.16, Ti83 2.29, Hf121 2.40", "H98": "N97 1.04, Ti83 2.13", "N103": "H104 1.28, Ti84 1.95, Ti73 1.96, Ti82 1.97", "H104": "N132 1.27, N103 1.28", "Hf121": "N141 2.07, N123 2.07, N150 2.11, N132 2.21, N97 2.40", "N132": "H104 1.27, C133 1.47, C131 1.47, Hf121 2.21"}, "bader_charges_e": {"N97": -1.6, "H98": 0.36, "N103": -1.5, "H104": 0.49, "Hf121": 2.46, "N132": -1.18}, "work_function_eV": 2.81, "dipole_e_Å": 1.59, "other_bonds_since_the_reactants": "Ti83–H98 formed"}, {"state": "the path's end", "is": "a minimum", "energy_eV": -0.29, "lengths_Å": {"H104–N132": 1.09, "Hf121–N97": 2.33, "N103–H104": 1.52, "H98–N103": 3.71, "Hf121–N132": 2.27, "N97–H98": 1.04}, "bonded_neighbours_Å": {"N97": "H98 1.04, Ti82 2.14, Ti79 2.18, Ti83 2.33, Hf121 2.33", "H98": "N97 1.04, Ti83 2.10", "N103": "Ti84 1.93, Ti73 1.93, Ti82 1.94", "H104": "N132 1.09", "Hf121": "N141 2.06, N123 2.06, N150 2.12, N132 2.27, N97 2.33", "N132": "H104 1.09, C133 1.47, C131 1.48, Hf121 2.27"}, "bader_charges_e": {"N97": -1.6, "H98": 0.35, "N103": -1.47, "H104": 0.49, "Hf121": 2.47, "N132": -1.18}, "work_function_eV": 2.62, "dipole_e_Å": 1.69, "other_bonds_since_the_reactants": "Ti83–H98 formed"}, {"state": "the surface after the step", "is": "a minimum", "lengths_Å": {"Hf121–N97": 2.37, "H98–N103": 3.22, "N97–H98": 1.02}, "bonded_neighbours_Å": {"N97": "H98 1.02, Ti82 2.05, Ti79 2.08, Ti83 2.17, Hf121 2.37", "H98": "N97 1.02", "N103": "Ti82 1.89, Ti73 1.90, Ti84 1.92", "Hf121": "N150 2.07, N123 2.11, N141 2.11, N91 2.31, N95 2.34, N97 2.37"}, "bader_charges_e": {"N97": -1.56, "H98": 0.37, "N103": -1.39, "Hf121": 2.5}, "work_function_eV": 3.49, "dipole_e_Å": 1.24, "other_bonds_since_the_reactants": "N91–Hf121 and N95–Hf121 formed"}, {"state": "the leaving gas", "is": "a molecule of C₂H₇N", "lengths_Å": {"H104–N132": 1.01}, "bonded_neighbours_Å": {"H104": "N132 1.01", "N132": "H104 1.01, C133 1.45, C131 1.45"}, "bader_charges_e": {"H104": 0.34, "N132": -1.03}, "homo_lumo_gap_eV": {"r²SCAN+rVV10": 5.15}}, {"state": "the settled product", "bonded_neighbours_Å": {"N97": "H98 1.02, Ti82 2.06, Ti79 2.07, Ti83 2.15, Hf121 2.45", "H98": "N97 1.02", "N103": "H92 1.01, Ti82 2.02, Ti84 2.02, Ti73 2.02", "Hf121": "N123 2.10, N150 2.11, N141 2.11, N91 2.20, N95 2.39, N97 2.45"}, "bader_charges_e": {"N97": -1.55, "H98": 0.37, "N103": -1.45, "Hf121": 2.5}, "work_function_eV": 3.49, "dipole_e_Å": 1.24}], "vibrations_at_its_top": {"method": "r²SCAN+rVV10, harmonic, with imaginary wavenumbers written as negative", "moving_atoms": "C8H27HfN6", "zero_point_energy_less_the_reactants_eV": 0.0, "wavenumbers_per_cm": [3191, 3176, 3132, 3093, 3091, 3069, 3066, 3062, 3061, 3058, 3057, 3054, 2981, 2974, 2964, 2956, 2955, 2947, 2935, 2922, 2916, 2914, 2910, 2908, 2906, 2894, 1509, 1506, 1504, 1497, 1497, 1490, 1488, 1486, 1483, 1479, 1471, 1469, 1467, 1463, 1459, 1457, 1454, 1452, 1450, 1448, 1444, 1428, 1422, 1421, 1413, 1360, 1266, 1261, 1259, 1236, 1162, 1155, 1153, 1147, 1146, 1144, 1137, 1136, 1100, 1096, 1094, 1084, 1077, 1074, 1073, 1060, 972, 958, 945, 944, 911, 798, 752, 738, 562, 529, 527, 513, 512, 502, 494, 471, 451, 394, 378, 369, 354, 342, 339, 303, 293, 276, 264, 257, 250, 241, 235, 230, 218, 213, 191, 185, 172, 162, 149, 143, 129, 126, 125, 113, 105, 96, 92, 83, 77, 58, 50, 42, 34, -729]}, "positions_Å": {"the saddle": "Ti73 6.02 7.45 14.34; Ti79 0.84 7.45 14.30; Ti82 3.45 6.00 14.37; Ti83 3.48 8.98 14.21; Ti84 6.01 4.52 14.34; N97 2.55 7.43 15.62; H98 2.47 8.40 15.99; N103 5.17 5.98 15.32; H104 4.83 6.09 16.54; Hf121 2.61 7.12 17.99; C122 0.90 4.73 18.79; N123 0.85 6.04 18.16; C124 -0.48 6.60 18.30; H125 0.65 4.78 19.86; H126 0.20 4.03 18.32; H127 1.90 4.29 18.71; H128 -1.24 5.93 17.87; H129 -0.56 7.54 17.74; H130 -0.75 6.78 19.35; C131 5.78 6.91 18.24; N132 4.59 6.16 17.78; C133 4.66 4.75 18.17; H134 6.67 6.28 18.12; H135 5.92 7.78 17.59; H136 5.72 7.24 19.27; H137 4.44 4.58 19.23; H138 5.66 4.35 17.95; H139 3.95 4.18 17.57; C140 3.60 9.84 18.66; N141 2.40 9.16 18.21; C142 1.23 9.95 18.52; H143 4.49 9.22 18.50; H144 3.56 10.07 19.74; H145 3.76 10.79 18.12; H146 0.31 9.40 18.31; H147 1.20 10.24 19.58; H148 1.19 10.88 17.92; C149 1.88 7.45 20.82; N150 2.98 6.89 20.05; C151 3.96 6.41 21.00; H152 1.08 7.83 20.17; H153 1.42 6.70 21.48; H154 2.20 8.29 21.46; H155 4.83 5.98 20.52; H156 4.32 7.22 21.66; H157 3.53 5.64 21.66", "the surface after the step": "Ti73 6.01 7.43 14.36; Ti79 0.85 7.48 14.25; Ti82 3.52 5.97 14.36; Ti83 3.45 8.98 14.23; Ti84 6.01 4.51 14.34; N91 0.03 5.98 15.43; N95 2.55 4.53 15.47; N97 2.55 7.42 15.45; H98 2.87 7.99 16.24; N103 5.19 5.98 15.26; Hf121 1.64 5.97 17.08; C122 1.22 3.35 18.72; N123 0.54 4.45 18.06; C124 -0.87 4.35 18.34; H125 1.03 3.35 19.81; H126 0.87 2.37 18.34; H127 2.30 3.40 18.57; H128 -1.30 3.39 18.00; H129 -1.44 5.15 17.85; H130 -1.08 4.43 19.42; C140 1.71 8.77 18.47; N141 0.87 7.68 18.03; C142 -0.46 7.87 18.58; H143 2.75 8.62 18.16; H144 1.72 8.87 19.57; H145 1.37 9.75 18.07; H146 -1.15 7.09 18.23; H147 -0.47 7.83 19.68; H148 -0.90 8.84 18.29; C149 3.04 6.00 19.72; N150 3.29 5.73 18.31; C151 4.60 5.13 18.18; H152 2.04 6.40 19.88; H153 3.14 5.08 20.32; H154 3.77 6.72 20.13; H155 4.84 4.95 17.14; H156 5.38 5.78 18.59; H157 4.66 4.18 18.74"}, "notes_on_the_results": {"doubts": ["A neighbouring proton served, and at the path's end its group hasn't got the reacting group's own in return.", "In the saddle the molecule comes within 2.5 Å of its periodic image, so the values are those of a crowded layer."]}}], "rates": {"about": "Rates are by transition-state theory, from each named method's energies on r²SCAN+rVV10's structures, with a value for each temperature. The spread is the range of the methods' logarithms. rev-vdW-DF2 and optB88-vdW are close kin, so their agreement shows little. Gases are ideal, with their translation, rigid rotation, symmetry number and spin. Calculated vibrations are r²SCAN+rVV10's harmonic ones, of the whole molecule and of the surface's light atoms that it engages. A small imaginary one counts as real, and any under 50 cm⁻¹ is raised to that. Every site is taken to cover 0.2 nm², to match the calculated one, to ignore its neighbours and to trap each molecule that strikes it while it's empty. Desorption follows from that by detailed balance. “At once” marks a constant over kT/h, about 10¹³ s⁻¹, where this theory fails and no spread is given. A reaction's rate is how fast an unreacted site is converted for good, if that were its only reaction. A product can fall back until its by-product leaves, or until a further step uses it up, which is assumed to take a second. Only the time that a site spends unreacted is counted, so a rate can exceed that step's. The rate includes the wait for a molecule, so it can't exceed the collisions, and methods that all reach that limit may still differ on the barrier. Tunnelling, other conformers and a weakly bound molecule's free gliding are left out, so the spread isn't the whole error. These are single steps on an ideal face, and not rates of growth.", "celsius": [150, 250, 350, 450], "gas_pressure_Pa": 10, "log10_collisions_with_a_site_per_second": [4.1, 4.1, 4.0, 4.0], "the_whole_molecule": {"vibrations": "calculated", "entropy_of_adsorption_J_per_mol_K_at_250_C_and_1_bar": -226, "desorption": {"log10_prefactor_per_second_at_250_C": 19.7, "arrhenius_activation_energy_eV_at_250_C": {"r²SCAN+rVV10": 0.84, "optB88-vdW": 1.01}, "log10_rate_constant_per_second": {"r²SCAN+rVV10": [9.7, 11.6, 12.9, "at once"], "rev-vdW-DF2": [11.6, "at once", "at once", "at once"], "optB88-vdW": [7.7, 10.0, 11.5, 12.6], "spread": [3.9, null, null, null]}}, "log10_share_of_sites_taken_if_it_did_not_react": {"r²SCAN+rVV10": [-5.6, -7.5, -8.9, -9.8], "rev-vdW-DF2": [-7.5, -9.1, -10.2, -10.9], "optB88-vdW": [-3.5, -5.9, -7.5, -8.6], "spread": [4.0, 3.2, 2.7, 2.3]}}, "reactions": [{"equation": "N–H* + Hf(NMe₂)₄ → N–Hf(NMe₂)₃* + HNMe₂", "vibrations": "calculated", "over_its_transition_state_from_the_bound_molecule": {"log10_prefactor_per_second_at_250_C": 10.7, "arrhenius_activation_energy_eV_at_250_C": {"r²SCAN+rVV10": 0.62, "rev-vdW-DF2": 0.72, "optB88-vdW": 0.74}, "log10_rate_constant_per_second": {"r²SCAN+rVV10": [3.3, 4.7, 5.6, 6.3], "rev-vdW-DF2": [2.1, 3.8, 4.9, 5.7], "optB88-vdW": [1.8, 3.5, 4.7, 5.5], "spread": [1.5, 1.2, 0.9, 0.8]}}, "log10_reverse_rate_constant_per_second": {"r²SCAN+rVV10": ["at once", "at once", "at once", "at once"], "rev-vdW-DF2": ["at once", "at once", "at once", "at once"], "optB88-vdW": ["at once", "at once", "at once", "at once"]}, "log10_chance_that_a_colliding_molecule_reacts_before_it_leaves": {"r²SCAN+rVV10": [-7.2, -7.5, -7.7, -7.8], "rev-vdW-DF2": [-10.4, -10.1, -9.8, -9.7], "optB88-vdW": [-6.5, -6.9, -7.2, -7.4], "spread": [3.9, 3.2, 2.6, 2.3]}, "log10_rate_per_site_per_second": {"r²SCAN+rVV10": [-3.1, -3.5, -3.7, -3.8], "rev-vdW-DF2": [-6.2, -6.0, -5.8, -5.6], "optB88-vdW": [-2.3, -2.8, -3.1, -3.4], "spread": [3.9, 3.2, 2.7, 2.2]}}]}, "run_times": ["placing of the adsorbate's starts, by geometry alone: 11 s on 4 vCPUs (Intel Xeon).", "relaxations with a learned potential, and not DFT, 2 runs (157 atoms): 2 to 72 s each on one shared H100.", "anneals by molecular dynamics, and relaxations with a learned potential, and not DFT, 2 runs (147 to 157 atoms): 49 to 63 s each on one shared H100.", "search for poses with the learned potential PET-MAD-S 1.6.0 and D3 (157 atoms): 1,828 s on 16 vCPUs (Intel Xeon).", "r²SCAN+rVV10 relaxation, with the learned potential PET-MAD choosing the steps, 12 runs (120 to 157 atoms): 141 to 2,153 s each on 16 vCPUs (AMD EPYC, Intel Xeon).", "r²SCAN+rVV10 single point, with a search for lower electronic states, 10 runs (120 to 157 atoms): 651 to 3,240 s each on 16 vCPUs (AMD EPYC, Intel Xeon).", "r²SCAN+rVV10 relaxation of a molecule in the DFT code, with the learned potential PET-MAD choosing the steps (37 atoms): 101 s on 16 vCPUs (AMD EPYC).", "r²SCAN+rVV10 single point of a molecule in the DFT code, with a search for lower electronic states (37 atoms): 54 s on 16 vCPUs (AMD EPYC).", "search for the step's paths with the learned potential PET-MAD and D3(BJ) (157 atoms): 5,891 s on 16 vCPUs (Intel Xeon).", "r²SCAN+rVV10 search for saddles and their ends in the DFT code, with the learned potential PET-MAD choosing the steps (157 atoms): 4,141 s on 32 vCPUs (AMD EPYC).", "r²SCAN+rVV10 relaxation of a molecule in the DFT code, with the learned potential PET-MAD choosing the steps (10 atoms): 24 s on 8 vCPUs (AMD EPYC).", "r²SCAN+rVV10 single point of a molecule in the DFT code, with a search for lower electronic states (10 atoms): 59 s on 8 vCPUs (Intel Xeon).", "rev-vdW-DF2 single point of a molecule in the DFT code, with a search for lower electronic states (37 atoms): 31 s on 16 vCPUs (AMD EPYC).", "optB88-vdW single point of a molecule in the DFT code, with a search for lower electronic states (37 atoms): 23 s on 16 vCPUs (AMD EPYC).", "RPBE single point of a molecule in the DFT code, with a search for lower electronic states (37 atoms): 22 s on 16 vCPUs (AMD EPYC).", "rev-vdW-DF2 single point of a molecule in the DFT code, with a search for lower electronic states (10 atoms): 16 s on 8 vCPUs (AMD EPYC).", "optB88-vdW single point of a molecule in the DFT code, with a search for lower electronic states (10 atoms): 16 s on 8 vCPUs (AMD EPYC).", "RPBE single point of a molecule in the DFT code, with a search for lower electronic states (10 atoms): 9 s on 8 vCPUs (AMD EPYC).", "rev-vdW-DF2 single point, with a search for lower electronic states, 3 runs (120 to 157 atoms): 1,034 to 1,303 s each on 16 vCPUs (AMD EPYC, Intel Xeon).", "optB88-vdW single point, with a search for lower electronic states, 3 runs (120 to 157 atoms): 550 to 1,374 s each on 16 vCPUs (AMD EPYC, Intel Xeon).", "RPBE single point, with a search for lower electronic states, 3 runs (120 to 157 atoms): 535 to 1,189 s each on 16 vCPUs (AMD EPYC, Intel Xeon).", "rev-vdW-DF2 single points on 4 structures in the DFT code, with a search for lower electronic states (157 atoms): 1,659 s on 16 vCPUs (AMD EPYC).", "optB88-vdW single points on 4 structures in the DFT code, with a search for lower electronic states (157 atoms): 5,668 s on 16 vCPUs (Intel Xeon).", "RPBE single points on 4 structures in the DFT code, with a search for lower electronic states (157 atoms): 1,849 s on 16 vCPUs (AMD EPYC).", "r²SCAN+rVV10 force constants by finite differences in the DFT code, 15 runs (37 to 157 atoms): 1,843 to 15,235 s each on 16 vCPUs (AMD EPYC, Intel Xeon).", "r²SCAN+rVV10 force constants by finite differences in the DFT code (10 atoms): 415 s on 8 vCPUs (Intel Xeon)."]}